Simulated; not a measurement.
{"formula": "CoRh6Pt2", "space_group": "C2/m", "property": "plasma frequency and Fermi velocity", "method": {"name": "r²SCAN", "program": "The DFT code and BoltzTraP2 26.3.1", "known_error": "In our tests on 28 metals, its plasma frequencies missed the measured ones by 13% in the median and were mostly too high, most of all in the magnets Fe and FeSn, at 1.7 and 2.6 times the measured."}, "notes": ["These are the figures of the magnetic order that is given, and can change much with that order.", "The remaining notes are on the crystal's structure and ground state.", "r²SCAN puts the magnetic metals Cr, Fe and Co too low in energy beside many of their compounds, so one that has been made can seem unstable, most of all where that element is among its competing phases.", "r²SCAN can give a metal moments that are too large, or that the real one lacks, and can choose the wrong order."], "caution": "Some of these results are doubtful; see the notes after them.", "values": {"plasma_frequency_eV": null, "rms_fermi_velocity_1e5_m_per_s": null, "resistivity_times_mean_free_path_1e-16_ohm_m2": null}, "structure": {"cell": {"a": 8.525, "b": 3.809, "c": 8.1, "beta": 108.5}, "sites": [["Co", "2a", 0, 0, 0], ["Rh", "4i", 0.0024, 0, 0.6776], ["Rh", "4i", 0.3315, 0, 0.1055], ["Rh", "4i", 0.3407, 0, 0.7877], ["Pt", "4i", 0.3337, 0, 0.4421]], "relaxed_in": "r²SCAN", "starting_structure": "a calculated one from the Alexandria database"}, "ground_state": {"method": "r²SCAN", "program": "dft", "energy_above_hull_meV_per_atom": 40, "magnetic_order": "antiferromagnetic"}, "notes_on_the_results": {"notes": ["The sums over the Fermi surface are at 300 K, without spin–orbit coupling. The plasma frequency is Drude's, unscreened. All electrons are taken to have one mean free path λ, which isn't calculated. Correlations that make electrons heavier are left out. The figures below failed a check, so they are only a guide, and aren't given as values.", "The plasma frequency is 3.79 eV at 2° from [101], 3.62 along b and 3.27 at 5° from [10−1], with a root mean square of 3.57. The root-mean-square velocity is 2.33 × 10⁵ m/s. On their own k-mesh, these sums have 1.25 states per eV and atom at the Fermi level.", "The resistivity times λ is 9.05 × 10⁻¹⁶ Ω m² at 5° from [101], 9.57 along b and 11.8 at 8° from [10−1], with a harmonic mean of 10.0.", "These figures aren't quite converged: between the two densest k-meshes that were used, the lowest, the middle and the highest plasma frequency differ by 0.10, 0.15 and 0.13 eV, and their root mean square by 4%.", "These figures fail our check of the slopes at some points, where the interpolated ones are about 7% too shallow."]}, "run_times": {"this_property": ["r²SCAN single point with band energies, 88 runs (18 atoms, 400 k-points, spin-polarised): from 59 s (bands at 160 k-points) to 4.8 min (bands at 291 k-points) on 16 vCPUs, summing to 3.5 h.", "BoltzTraP2, band interpolation and Boltzmann transport, 4 runs (18 atoms): from 6 s (34 bands, 82 irreducible k-points) to 34 s (36 bands, 2,009 irreducible k-points) on 4 vCPUs (AMD EPYC), summing to 57 s.", "BoltzTraP2, band interpolation and Boltzmann transport, 2 runs (18 atoms, 36 bands): 70 s (4,978 irreducible k-points) and 12 min (13,952 irreducible k-points) on 32 vCPUs.", "Together these used 62 vCPU-hours."]}}